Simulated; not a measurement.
{"formula": "PbH2F6", "space_group": "C2/c", "property": "effective masses", "method": {"name": "r²SCAN+rVV10 without spin–orbit coupling or phonons, as the bare bands' conductivity masses, averaged over each edge's carriers at 300 K", "program": "The DFT code and BoltzTraP2 26.3.1", "known_error": "We have no test on bands as narrow as its holes', whose masses depend strongly on the functional, and whose real carriers often hop as small polarons, while in our tests the electrons' masses of 12 semiconductors were 8% off HSE06's."}, "notes": ["A carrier's mass is the harmonic mean over directions.", "The distance to the next band is the least at one k-point, among the states within 0.1 eV of the edge.", "The remaining notes are on the crystal's structure and ground state.", "The gap of a halide in r²SCAN+rVV10 is typically 25 to 35% too narrow, by our tests."], "structure": {"cell": {"a": 10.479, "b": 8.131, "c": 4.797, "beta": 106.61}, "sites": [["Pb", "4e", 0, 0.1645, 0.25], ["H", "8f", 0.1283, 0.3363, 0.8005], ["F", "8f", 0.1093, 0.058, 0.6503], ["F", "8f", 0.1075, 0.3743, 0.6001], ["F", "8f", 0.1439, 0.2719, 0.1034]], "relaxed_in": "r²SCAN+rVV10", "starting_structure": "a calculated one from the Alexandria database"}, "values": {"electron_mass_mₑ": 0.77, "electron_masses_by_direction_mₑ": {"at 24° from c": 0.64, "along b": 0.83, "at 14° from [101]": 0.92}, "electron_density_of_states_mass_mₑ": 0.76, "effective_density_of_conduction_states_at_300_K_per_cm3": 1.6e+19, "conduction_bottom_at": "Γ", "distance_to_the_next_conduction_band_eV": 1.56, "hole_mass_mₑ": 12, "hole_masses_by_direction_mₑ": {"at 5° from c": 9.2, "along b": 9.6, "at 5° from the normal to the bc plane": 22}, "hole_density_of_states_mass_mₑ": 14, "effective_density_of_valence_states_at_300_K_per_cm3": 1.3e+21, "valence_top_at": "Γ", "distance_to_the_next_valence_band_eV": 0.0}, "ground_state": {"method": "r²SCAN+rVV10", "program": "dft", "energy_above_hull_meV_per_atom": 42, "magnetic_order": "none"}, "run_times": {"this_property": ["r²SCAN+rVV10 single point with band energies, 5 runs (18 atoms, 60 k-points): from 7 s (bands at 84 k-points) to 15 s (bands at 320 k-points) on 16 vCPUs (Intel Xeon), summing to 56 s.", "r²SCAN+rVV10 single point with band energies (18 atoms, 60 k-points, bands at 1 k-point): 10 s on 4 vCPUs (Intel Xeon).", "BoltzTraP2, band interpolation and Boltzmann transport (18 atoms, 11 bands, 510 irreducible k-points): 10 s on 4 vCPUs (AMD EPYC).", "Together these used 16 vCPU-minutes."]}}